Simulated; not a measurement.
{"formula": "BiOBr", "space_group": "P4/nmm", "property": "the electronic and static permittivities, Born charges and optical vibrations at Γ", "method": {"name": "the dielectric response, starting from the crystal as relaxed in PBEsol", "program": "our DFT code", "run_in": "PBEsol", "as_run": ["Our DFT code calculated the response to a field and the vibrations at Γ by perturbation theory in PBEsol, for the relaxed crystal. The k-mesh may be coarse for the vibrations. It wasn't refined further, since a small error in their forces would change the static permittivity by under 4%."], "by_quantity": ["birefringence: PBEsol, of the electrons alone, at long wavelengths; in size", "refractive index: PBEsol, of the electrons alone, at long wavelengths"], "in_general": "Perturbation theory gives the electronic permittivity and, except in most magnets, the Born charges. Where it can't take the ground state's functional, another stands in. Harmonic vibrations give the ions' part. Against measurements, r²SCAN's electronic permittivity was typically 5% off (HSE06's 2%), at worst 31% high or 66% low, and the top frequency 3%. Across 120 crystals, r²SCAN's static permittivity was typically 4% off below 20, and 21% above. Our DFT code gives the electrons' response and force constants. A repeat uses VASP. Our own scripts take slopes where runs give only forces or Berry phases, impose symmetry and sum rules, find the modes, and apply Gonze and Lee's formulas."}, "caution": "Some of these results are doubtful; see the notes after them.", "structure": {"origin_choice": 2, "cell": {"a": 3.905, "c": 8.308}, "sites": [["Bi", "2c", 0.25, 0.25, 0.1509], ["O", "2a", 0.75, 0.25, 0], ["Br", "2c", 0.25, 0.25, 0.663]], "relaxed_in": "PBEsol", "starting_structure": "a measured one from the Crystallography Open Database"}, "values": {"electronic_permittivity": 6.57, "static_permittivity": 37.8, "refractive_index": 2.562, "birefringence": 0.438, "lowest_optical_vibration_at_Γ_in_cm⁻¹": 65, "highest_vibration_at_Γ_without_the_longitudinal_shift_in_cm⁻¹": 461, "highest_vibration_at_Γ_with_the_longitudinal_shift_in_cm⁻¹": 508}, "notes_on_the_results": {"notes": ["Our DFT code calculated the response to a field and the vibrations at Γ by perturbation theory in PBEsol, for the relaxed crystal. The k-mesh may be coarse for the vibrations. It wasn't refined further, since a small error in their forces would change the static permittivity by under 4%.", "Electronic permittivity ε∞, with the ions held: 7.29 in the plane of a and b and 5.12 along c, with a mean of 6.57. Well below the gap and above the vibrations, the mean gives a refractive index of 2.562, and the birefringence is 0.438, with the lower index for a field along c.", "Born charges in e, as means over directions: Bi +4.81 (principal values +3.12, +5.65 and +5.65), O −3.02 (principal values −3.51, −3.51 and −2.06), Br −1.78 (principal values −2.14, −2.14 and −1.07).", "Static permittivity, with the ions free and the cell held: 52.3 in the plane of a and b and 8.63 along c, with a mean of 37.8. Of the 31.2 that the ions add to the mean, 24.8 comes from the vibration at 65 cm⁻¹ (kinetic energy 71% Br and 29% Bi) and 5.28 from that at 276 cm⁻¹ (95% O). The polar vibrations' mean frequency, weighted by what each adds and taken over inverse squares, is 72 cm⁻¹.", "Optical vibrations at Γ, without the longitudinal shift, in cm⁻¹: 65* (×2), 69 (×2), 82 (×2), 103*, 105, 161, 276* (×2), 377, 428 (×2), 461*. Those marked * are infrared-active. The lowest one's kinetic energy is 71% Br and 29% Bi, and the highest one's 94% O. With the field that a long polar wave brings, the highest frequency in any direction is 508 cm⁻¹."]}, "run_times": {"this_calculation": ["Our DFT code, PBEsol DFPT Γ-point phonons, permittivity and Born charges with their ground state (6 atoms, 128 k-points, 128-point k-mesh for the density and further k-points of its own for the field's response): 17 s on 4 vCPUs (AMD EPYC)."]}}